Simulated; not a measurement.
{"formula": "NaFeVS3", "space_group": "P2_1/m", "property": "relaxed structure and formation energy", "method": {"name": "r²SCAN", "program": "dft", "known_error": "On compounds other than oxides and halides in our tests, it missed measured formation enthalpies by 0.06 eV per atom and volumes by 1.6% on average. Its competing phases and elements may have used any of our builds. Put on one zero, their energies agreed within 0.13 meV per atom in nine of ten, but about one magnetic run in fifty ended in another state."}, "notes": ["The hull is built from a list of measured and predicted phases of these elements, in the same method. Most of those were relaxed by a learned potential and then loosely by DFT, which in a few left the potential's cell as it was.", "In our tests the cohesive energies of 22 transition metals missed by 0.4 eV per atom on average, and a compound carries its elements' errors in proportion.", "A label such as S1 counts that element's sites, in the structure's order.", "Our list of phases has no other structure of this formula, so none was compared.", "Its gap is called direct or indirect in the zone of the magnetic cell, which is twice as large as the crystal's primitive cell and folds its bands.", "r²SCAN's large moments can open a gap in a chalcogenide or pnictide of Fe, Co or Ni that is really a metal, as FeSe is, though a real gap may also be over twice as wide.", "r²SCAN can choose the wrong magnetic order, or give one to a crystal that really has none."], "caution": "Some of these results are doubtful; see the notes after them.", "values": {"formation_energy_eV_per_atom": -1.066, "energy_above_hull_meV_per_atom": 22, "cohesive_energy_eV_per_atom": 4.28, "band_gap_eV": 0.33, "gap_is_direct": false, "least_direct_gap_eV": 0.43, "density_g_per_cm3": 3.19, "volume_Å3_per_atom": 19.6, "magnetic_order": "antiferromagnetic", "kind_of_order_is_decided_in_this_method": true, "net_moment_μB_per_formula_unit": 0.0, "dimensions_of_bonding": 3, "is_polar": false, "nearest_neighbours_Å": {"Fe–S": 2.2, "V–S": 2.46, "Na–S": 2.77}, "neighbours": {"Na": "5 S (2 at 2.77, 2 at 2.86 and 1 at 2.95 Å)", "Fe": "4 S (1 at 2.20, 1 at 2.31 and 2 at 2.32 Å), 2 V at 2.76 Å and 2 Fe at 2.80 Å [FeS₄ tetrahedron, angles 102 to 116°]", "V": "6 S (4 at 2.46, 1 at 2.47 and 1 at 2.52 Å) and 2 Fe at 2.76 Å [VS₆ octahedron, angles 82 to 101°]", "S1": "1 Fe at 2.20 Å, 2 V at 2.46 Å and 3 Na (2 at 2.86 and 1 at 2.95 Å)", "S2": "3 Fe (1 at 2.31 and 2 at 2.32 Å) and 1 V at 2.52 Å", "S3": "3 V (2 at 2.46 and 1 at 2.47 Å) and 2 Na at 2.77 Å"}, "shortest_distances_of_other_pairs_Å": {"Na–Na": 3.61, "V–V": 3.61, "Na–V": 3.68, "Na–Fe": 3.85}, "lowest_mixture_of_other_formulas": [{"formula": "Na3Fe2S4", "space_group": "Pnma", "share_of_atoms": 0.5, "formation_energy_eV_per_atom": -1.039, "structure_is_from": "the Materials Project"}, {"formula": "V3S4", "space_group": "C2/m", "share_of_atoms": 0.389, "formation_energy_eV_per_atom": -1.304, "structure_is_from": "the Materials Project"}, {"formula": "FeS", "space_group": "P4/nmm", "share_of_atoms": 0.111, "formation_energy_eV_per_atom": -0.55, "structure_is_from": "the Materials Project"}], "energy_above_that_mixture_meV_per_atom": 22}, "structure": {"cell": {"a": 7.518, "b": 3.612, "c": 9.421, "beta": 113.16}, "sites": [["Na", "2e", 0.2755, 0.25, 0.3046], ["Fe", "2e", 0.415, 0.25, 0.8787], ["V", "2e", 0.8063, 0.25, 0.3422], ["S", "2e", 0.4092, 0.25, 0.6436], ["S", "2e", 0.7316, 0.25, 0.0568], ["S", "2e", 0.9587, 0.25, 0.6275]], "relaxed_in": "r²SCAN", "before_relaxation": {"source": "a calculated one from the Alexandria database", "space_group": "P2_1/m", "cell": {"a": 7.431, "b": 3.376, "c": 8.996, "beta": 111.53}, "sites": [["Na", "2e", 0.2443, 0.25, 0.2293], ["Fe", "2e", 0.417, 0.25, 0.8925], ["V", "2e", 0.8019, 0.25, 0.3277], ["S", "2e", 0.408, 0.25, 0.6431], ["S", "2e", 0.7559, 0.25, 0.0494], ["S", "2e", 0.9467, 0.25, 0.6239]]}}, "notes_on_the_results": {"notes": ["DFT reaches this structure both by itself and after a learned potential has taken the relaxation's first steps. No distortion of lower symmetry was looked for, except any that an order of spins or orbitals brings, so the crystal may be unstable against one.", "The crystal's relaxation moved far from the starting structure.", "Through its 5 S, Na shares edges with 4 Na and 4 V, and corners with 3 Fe and 4 V. Through its 4 S, Fe shares edges with 2 Fe and 2 V, and corners with 3 Na, 2 Fe (Fe–S–Fe 102°) and 1 V. Through its 6 S, V shares edges with 4 Na, 2 Fe and 4 V, and corners with 4 Na and 1 Fe.", "The formation energy is relative to bcc Na, ferromagnetic bcc Fe, bcc V and orthorhombic S₈."]}, "run_times": {"relaxation_and_ground_state": ["The learned potential PET-OMat, first guess at the structure, which DFT may not use (12 atoms): 13 s on 4 vCPUs (AMD EPYC).", "r²SCAN single point, 2 runs (12 atoms, 48 k-points, spin-polarised): 5.3 to 5.8 min each on 4 vCPUs (Intel Xeon).", "r²SCAN relaxation, 8 runs: from 20 s (12 atoms, 180 k-points, 7 steps) to 3.9 min (24 atoms, 96 k-points, spin-polarised, 7 steps) on 16 vCPUs (Intel Xeon), summing to 10 min.", "r²SCAN single point (12 atoms, 144 k-points, light settings): 26 s on 4 vCPUs (Intel Xeon).", "r²SCAN single point, 45 runs (spin-polarised): from 8 s (12 atoms, 144 k-points, light settings) to 57 s (24 atoms, 72 k-points, light settings) on 16 vCPUs (Intel Xeon), summing to 18 min.", "r²SCAN relaxation (24 atoms, 84 k-points, spin-polarised, 9 steps): 14 min on 16 vCPUs (Intel Xeon).", "r²SCAN single point with band energies, 3 runs (24 atoms, 96 k-points, spin-polarised): from 36 s (bands at 39 k-points) to 84 s (bands at 98 k-points) on 16 vCPUs (Intel Xeon), summing to 2.7 min.", "Together these used 13 vCPU-hours."]}}